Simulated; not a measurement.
{"formula": "EuHfO3Cl", "space_group": "C2/m", "property": "electric field gradients and quadrupole couplings", "method": {"name": "r²SCAN", "program": "dft", "known_error": "In our tests on 74 crystals, none a known magnet or with a U, 83 quadrupole couplings lay typically 10% from the measured ones, but small ones can be far off, and in four salts with nearly degenerate d orbitals Fe's Mössbauer splittings were mostly 1.6 to 3 times too large."}, "notes": ["The gradients are for atoms at rest. Vzz is the tensor's principal value of largest size. A coupling is the size of eQVzz/h, for the isotope's tabulated quadrupole moment Q (Stone, IAEA, INDC(NDS)-0833, 2021). A site's number counts its element's sites in the structure's order.", "Spin–orbit coupling is left out, which can move the gradients at and beside Eu and Hf. In our tests it moved some heavy elements' by next to nothing, and Bi's in Bi₂Se₃ by over half.", "The gradients are those of the magnetic state, whose order, uneven filling of the orbitals or slight distortion can give a site a gradient or an asymmetry that the structure's symmetry forbids. Where it makes a site's atoms differ, the largest is given. An NQR line leaves out the hyperfine field of that order, which would split it.", "The remaining notes are on the crystal's structure and ground state.", "r²SCAN puts Eu's filled 4f levels too high, which narrows the gap of a compound of divalent Eu or closes it, and its volume can be 5% too small. It also binds trivalent Eu too weakly, by about 0.6 eV for each Eu atom beyond its usual error, in our test against measurement.", "Beside the open 4f shell of trivalent Ce, Eu or Yb, the gap in r²SCAN usually opens at the 4f levels, and was 4 to 8 times too narrow in our tests on five oxides.", "r²SCAN can choose the wrong magnetic order, or give one to a crystal that really has none."], "caution": "Some of these results are doubtful; see the notes after them.", "structure": {"cell": {"a": 10.429, "b": 4.001, "c": 10.18, "beta": 108.22}, "sites": [["Eu", "4i", 0.2233, 0, 0.1965], ["Hf", "4i", 0.3833, 0, 0.5729], ["O", "4i", 0.1718, 0, 0.4313], ["O", "4i", 0.3483, 0, 0.7574], ["O", "4i", 0.4161, 0, 0.3749], ["Cl", "4i", 0.1134, 0, 0.8997]], "relaxed_in": "r²SCAN", "starting_structure": "a calculated one, made by putting other elements into a structure from the Materials Project or the Crystallography Open Database and relaxing it with the learned potential PET-OMat"}, "values": {"sites": {"Eu": {"Vzz_1e21_V_per_m2": null}, "Hf": {"Vzz_1e21_V_per_m2": -15.5, "asymmetry": 0.04, "isotope": "177Hf", "quadrupole_coupling_size_MHz": 1266, "highest_NQR_line_MHz": 271}, "O1": {"Vzz_1e21_V_per_m2": -0.53, "asymmetry": 0.8, "isotope": "17O", "quadrupole_coupling_size_MHz": 0.328, "highest_NQR_line_MHz": 0.09}, "O2": {"Vzz_1e21_V_per_m2": 1.85, "asymmetry": 0.67, "isotope": "17O", "quadrupole_coupling_size_MHz": 1.14, "highest_NQR_line_MHz": 0.32}, "O3": {"Vzz_1e21_V_per_m2": -0.89, "asymmetry": 0.1, "isotope": "17O", "quadrupole_coupling_size_MHz": 0.548, "highest_NQR_line_MHz": 0.164}, "Cl": {"Vzz_1e21_V_per_m2": 1.98, "asymmetry": 0.57, "Vzz_axis": "towards a neighbouring O", "isotope": "35Cl", "quadrupole_coupling_size_MHz": 3.9, "highest_NQR_line_MHz": 2.05}}}, "ground_state": {"method": "r²SCAN", "program": "dft", "energy_above_hull_meV_per_atom": 30, "magnetic_order": "ferromagnetic", "kind_of_order_is_decided_in_this_method": false}, "notes_on_the_results": {"notes": ["In 10²¹ V/m², Vzz comes out as +17.6 (asymmetry 0.66) at Eu. That isn't given as a value, since the f shell isn't half full, and this calculation can't be relied on for which of its orbitals are filled.", "By Löwdin's projections, Cl's p orbital along the axis of Vzz holds 1.79 electrons, and the two across it 1.82 each on average. These counts move charge from anions to cations, so they compare only between sites with like neighbours, and to about 0.03 electron. In our tests an imbalance of under 0.2 electron followed the gradient poorly.", "Where the asymmetry is near 1, Vzz's sign and axis say little.", "The remaining notes are on the crystal's structure and ground state.", "Its Eu has a moment of about 6 μB, which marks it as trivalent, or nearly so. The real trivalent ion has no moment in its ground state, since its orbital moment, which is left out here, cancels its spin. r²SCAN also puts its one empty majority-spin 4f level at or just above the Fermi level, which closes any real gap or makes it far too narrow.", "The magnetic order is undecided, since the lowest states are too close to rank with confidence.", "The gap depends on the order: in r²SCAN and on the same k-points, another state, with opposed spins and no net moment, has a gap that is 0.08 eV wider."]}, "run_times": {"this_property": ["r²SCAN single point with electric field gradients (12 atoms, 200 k-points, spin-polarised): 65 s on 16 vCPUs (Intel Xeon).", "r²SCAN single point (12 atoms, 200 k-points, spin-polarised): 67 s on 16 vCPUs (Intel Xeon).", "Together these used 35 vCPU-minutes."]}}